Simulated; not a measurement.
{"formula": "Rh4Ir3Cu", "space_group": "C2/m", "property": "optical response and colour of a metal", "method": {"name": "r²SCAN", "program": "dft", "known_error": "In our tests on 21 metals, its reflectance near 633 nm missed the measured one by 4 percentage points in the median, but by 19 to 28 in copper, TiN and AuAl₂, and in an earlier test by 38 in VN."}, "notes": ["The spectrum is that of independent particles, without local fields or spin–orbit coupling. The free electrons' damping isn't calculated, but taken as 0.1 eV. The transitions between bands are smeared by 0.1 eV, and their lifetimes, which would smooth peaks and dips, are left out.", "A reflectance is a flat surface's at normal incidence, and the colour is that of its mirror reflection in daylight. They and ε are means over polarisations. The film is free-standing and has that mean ε, and the sunlight is AM1.5G. The sphere is far smaller than the wavelength, and a value for a range is a mean over photon energy.", "The lowest plasmon is taken as the first energy at which ε₁ rises through zero with an ε₂ under 2, or under 5 if that zero is sharp."], "structure": {"cell": {"a": 8.484, "b": 3.793, "c": 7.614, "beta": 116.83}, "sites": [["Rh", "4i", 0.2451, 0, 0.8699], ["Rh", "4i", 0.2537, 0, 0.379], ["Ir", "2a", 0, 0, 0], ["Ir", "4i", 0.4977, 0, 0.7537], ["Cu", "2c", 0, 0, 0.5]], "relaxed_in": "r²SCAN", "starting_structure": "a calculated one from the Alexandria database"}, "values": {"unscreened_plasma_energy_of_free_electrons_eV": 4.37, "least_unscreened_plasma_energy_over_polarisations_eV": 4.31, "polarisation_of_plasmon_and_onset": "none, as they are those of the mean ε", "lowest_plasmon_eV": null, "interband_onset_eV": null, "reflectance_percent": {"450 nm": 76, "550 nm": 79, "633 nm": 80, "650 nm": 80}, "permittivity_at_633_nm": {"ε1": -35, "ε2": 39}, "interband_ε2": {"0.5 eV": 202, "0.75 eV": 185, "1 eV": 158, "1.25 eV": 100, "1.5 eV": 65, "2 eV": 37, "3 eV": 16, "5 eV": 4.7}, "plasmonic_quality_−ε1/ε2_at_633_nm": 0.89, "colour_CIELAB": {"L*": 91, "a*": 0, "b*": 2, "C*": 2}, "sunlight_absorbed_by_an_opaque_piece_percent": 20, "daylight_through_a_10_nm_film_percent": 9, "width_of_hyperbolic_range_eV": 0.0, "absorption_of_a_small_sphere_in_water_um2_per_um3": {"400 to 700 nm": 6.6, "700 to 1350 nm": 1.3}, "mean_interband_ε2_from_800_to_2500_nm": 139}, "ground_state": {"method": "r²SCAN", "program": "dft", "energy_above_hull_meV_per_atom": 13, "magnetic_order": "none"}, "notes_on_the_results": {"notes": ["The free electrons' plasma energy is 4.37 eV (4.5 at 30° from c, 4.3 at 57° from a and 4.3 along b). The mean ε₁ first rises through zero at 0.49 eV, but with an ε₂ of 221 that is too damped to count as a plasmon. The mean ε has no plasmon up to 24 eV.", "The mean ε₂ of the transitions between bands is already over 1 at 0.3 eV, the lowest energy that is looked at, so no onset is given.", "The absorption of a small sphere of it in water has no strong, clear peak between 0.5 and 5 eV, but rises to 77 μm² per μm³ by 5 eV. The sphere's plasmon needs ε₁ near −3.5 and a small ε₂.", "From 0.3 eV, the lowest energy that is looked at, to 0.54 eV, ε₁ is negative for one polarisation and positive for another, and that is the widest of several such stretches. But to count as hyperbolic it has to be larger in size than ε₂ in both, and no such range is 0.05 eV wide. Within that stretch it comes nearest at 0.42 eV, where ε is −31 + 239i at 18° from c and 27 + 261i at 45° from a."]}, "run_times": {"this_property": ["r²SCAN single point with independent-particle optics (8 atoms, 540 k-points, 141 bands, k·p interpolation between the k-points): 3.5 min on 4 vCPUs (AMD EPYC)."]}}